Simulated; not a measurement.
{"formula": "Cs2Na2ThSe4", "space_group": "C2/m", "property": "relaxed structure and formation energy", "method": {"name": "r²SCAN+rVV10", "program": "our DFT code", "known_error": "On compounds with a large volume per atom in our tests, it missed measured formation enthalpies by 0.06 eV per atom and volumes by 1.7% on average."}, "notes": ["A learned potential took the relaxation's first steps, and DFT finished it. No distortion of lower symmetry was looked for, except any that an order of spins or orbitals brings, so the crystal may be unstable against one.", "The values with spin–orbit coupling rest on a further run, with no atom moved. All the others leave it out. In our tests on ThN and ThTe, the coupling raised the formation energy by 0.01 eV per atom in our DFT code, but by 0.06 and 0.03 in VASP.", "The hull is built from a list of measured and predicted phases of these elements, in the same method. Most of those were relaxed by a learned potential and then loosely by DFT, which in a few left the potential's cell as it was.", "In our tests the cohesive energies of Th to Cm missed by up to 1 eV per atom.", "A label such as Se1 counts that element's sites, in the structure's order.", "The formation energy is relative to bcc Cs, bcc Na, fcc Th and trigonal Se.", "Our list of phases has no other structure of this formula, so none was compared.", "Thorium has no stable isotope, so this crystal is radioactive.", "The gap in r²SCAN+rVV10 is typically 20 to 30% too narrow, by our tests."], "structure": {"cell": {"a": 16.667, "b": 4.5, "c": 8.344, "beta": 110.14}, "sites": [["Cs", "4i", 0.137, 0, 0.5612], ["Na", "4i", 0.3193, 0, 0.0242], ["Th", "2a", 0, 0, 0], ["Se", "4i", 0.1854, 0, 0.171], ["Se", "4i", 0.4912, 0, 0.2279]], "relaxed_in": "r²SCAN+rVV10", "before_relaxation": {"source": "a calculated one from the Alexandria database", "space_group": "C2/m", "cell": {"a": 16.899, "b": 4.564, "c": 8.535, "beta": 110.51}, "sites": [["Cs", "4i", 0.1375, 0, 0.5578], ["Na", "4i", 0.32, 0, 0.0236], ["Th", "2a", 0, 0, 0], ["Se", "4i", 0.1847, 0, 0.1695], ["Se", "4i", 0.4926, 0, 0.2227]]}}, "values": {"formation_energy_eV_per_atom": -1.624, "energy_above_hull_meV_per_atom": 27, "cohesive_energy_eV_per_atom": 3.95, "band_gap_eV": 2.53, "gap_is_direct": false, "least_direct_gap_eV": 2.56, "density_g_per_cm3": 4.86, "volume_Å3_per_atom": 32.64, "magnetic_order": "none", "formation_energy_with_spin_orbit_eV_per_atom": -1.623, "band_gap_with_spin_orbit_eV": 2.51, "least_direct_gap_with_spin_orbit_eV": 2.51, "dimensions_of_bonding": 3, "is_polar": false, "nearest_neighbours_Å": {"Na–Se": 2.76, "Th–Se": 2.92, "Cs–Se": 3.61}, "neighbours": {"Cs": "7 Se at 3.61 to 3.91 Å", "Na": "4 Se (2 at 2.76, 1 at 2.78 and 1 at 2.89 Å) [NaSe₄ tetrahedron, angles 100 to 122°]", "Th": "6 Se (2 at 2.92 and 4 at 2.98 Å) [ThSe₆ octahedron, angles 82 to 98°]", "Se1": "3 Na (2 at 2.76 and 1 at 2.89 Å), 1 Th at 2.92 Å and 3 Cs (1 at 3.61 and 2 at 3.78 Å)", "Se2": "1 Na at 2.78 Å, 2 Th at 2.98 Å and 4 Cs (2 at 3.75 and 2 at 3.91 Å)"}, "shortest_distances_of_other_pairs_Å": {"Na–Na": 3.15, "Na–Th": 3.82, "Cs–Na": 3.98}, "lowest_mixture_of_other_formulas": [{"formula": "Cs3NaTh2Se6", "space_group": "C2/m", "share_of_atoms": 0.667, "formation_energy_eV_per_atom": -1.829, "structure_is_from": "Alexandria"}, {"formula": "Na2Se", "space_group": "Fm-3m", "share_of_atoms": 0.167, "formation_energy_eV_per_atom": -1.253, "structure_is_from": "the Materials Project"}, {"formula": "CsNaSe", "space_group": "P4/nmm", "share_of_atoms": 0.167, "formation_energy_eV_per_atom": -1.339, "structure_is_from": "the Materials Project"}], "energy_above_that_mixture_meV_per_atom": 27}, "notes_on_the_results": {"notes": ["No moments survive from a start with parallel spins.", "The band gap is indirect, from the zone-boundary point k = (1, 0, −0.5) to Γ. The least direct gap lies at Γ. Here k is in the reciprocal axes of the conventional cell."]}, "run_times": {"relaxation_and_ground_state": ["The learned potential PET-MAD, first guess at the structure, which DFT may not use (9 atoms): 15 s on 4 vCPUs (AMD EPYC).", "Our DFT code, r²SCAN+rVV10 single point, 3 runs (9 atoms): from 20 s (128 k-points) to 36 s (36 k-points, spin-polarised) on 4 vCPUs (AMD EPYC), summing to 79 s.", "Our DFT code, r²SCAN+rVV10 relaxation (9 atoms, 36 k-points, 6 steps): 36 s on 16 vCPUs (Intel Xeon).", "Our DFT code, r²SCAN+rVV10 single point with band energies (9 atoms, 36 k-points, bands at 85 k-points): 16 s on 16 vCPUs (Intel Xeon).", "Our DFT code, r²SCAN+rVV10 single point with band energies (9 atoms, 36 k-points, bands at 21 k-points): 28 s on 4 vCPUs (Intel Xeon).", "Our DFT code, r²SCAN+rVV10+SOC single point with band energies (9 atoms, 24 k-points, bands at 10 k-points): 40 s on 16 vCPUs (AMD EPYC).", "Together these used 33 vCPU-minutes."]}}